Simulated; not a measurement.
{"property": "XPS core-level shifts at a defect", "host": "α-Al₂O₃", "formula": "Al2O3", "space_group": "R-3c", "defect": "C on a site of Al next to Si on a site of Al", "symbol": "C_Al–Si_Al(0)", "charge": 0, "series": ["Core-level shifts of C in α-Al₂O₃", "Core-level shifts of Si in α-Al₂O₃", "Core-level shifts of the host's atoms around a guest on a site of Al next to Si on a site of Al in α-Al₂O₃"], "method": "Every value is calculated by DFT, and not measured, in the plane-wave PAW program VASP 6.6.1. The cell has 190 sites, on a lattice from r²SCAN in our DFT code, with one mean-value k-point, a cutoff of 410 eV and the PAW files Al_GW, C, O and Si_GW. The start is the lowest state of this charge in an earlier search of many sites, shapes and spins, in r²SCAN and HSE06. Its relaxation is in the meta-GGA r²SCAN, as a closed shell. That state's bonds, charges and core levels are used to choose at most three atoms, within 5.5 Å of the defect. On that structure, r²SCAN, the screened hybrid HSE06 and the GGA PBEsol give each one's binding energy as the difference of two total energies (ΔSCF), without and with a whole core hole. Its electron leaves the cell, the valence electrons relax, and the atoms and the other core electrons are held. The hole has no spin, and there is no spin–orbit coupling. Such an energy holds a constant of the PAW file, so only its shift is given, from a reference in the same supercell. Our own code aligns each cell with the perfect one by its far atoms' core levels, and takes out the potential of a charged defect's images, as Kumagai and Oba's point charges (Phys. Rev. B 89, 195205) in the crystal's calculated static permittivity. Bader charges are from critic2, with the smooth valence density summed in the whole density's basins, so they can differ from all-electron ones. The warm-ups start from neutral atoms' density, which in a charged cell draws a harmless warning from VASP's mixer (BRMIX).", "definitions": "A positive shift is to a higher binding energy. It's that between two peaks of one sample, with one Fermi level, in the limit of few defects. A defect that moves the Fermi level also moves all the peaks together, which isn't counted. A charged defect's own potential is counted, with no screening by free carriers or by a nearby defect of the other sign. The initial-state part is from the Kohn–Sham core level in the ground state, and the screening part is the rest, which is negative where the electrons screen the hole better than at the reference. The final state is the one that an SCF with a closed shell reached, and there are no satellites, widths or intensities. Few atoms lie beside a dilute defect, so a shift doesn't show that its peak could be seen. A small v is a vacancy.", "lab_check": "This method missed its lab check, whose mark was a mean miss of 25%. On 36 shifts of a host's atom with one or two known bonds changed, r²SCAN's mean miss was 0.63 eV, or 56% of the measured shifts' mean size (59% in HSE06 and 52% in PBEsol). Of the 34 that were measured at 0.3 eV or more, it gave 33 the right sign and 1 almost no shift, but it gave the smaller shift of Si–H in silicon the wrong sign. All are lines of O, C, Si, Ge or As, so no metal's line was checked, and none was measured at a lone defect in a bulk crystal. They are of the same bond at a surface, at an interface or in a film, where its strain, screening and charge differ. Our shift was too large in 13 of the 14 where our defect was charged (mostly O–H), and too small in 15 of the 22 where it was neutral. On 6 shifts between two forms of a guest, mostly in heavily doped or implanted samples, r²SCAN's mean miss was 2.55 eV (89%), with every sign right. Most of that miss is from two shifts in SiO₂ between forms of opposite charge, which it made about 2.5 times too large.", "known_error": "In our tests in r²SCAN, a cell about twice as large moved 35 shifts at 16 charged defects by a mean 0.02 eV (1.5% of their mean size) and at most 0.08, and 12 shifts at 6 neutral ones by a mean 0.04 eV (6%) and at most 0.15, at a deep defect in silicon. A cutoff of 600 eV with harder PAW files for the light elements moved 20 shifts by a mean 0.01 eV (0.7%). Like atoms' core levels in the perfect cells differ by up to 0.04 eV, and mostly by under 0.01, so a shift of under 0.1 eV means little. Searching 61 defects again, with three times the random moves, found a lower state at 7 of their 183 stable charges (4%).", "notes": ["In our tests on a few gas molecules, the frozen core of this PAW file for Si made Si 2p shifts about 10% larger than all-electron ΔSCF's in PySCF with bonds to F or Cl, and about 20% with bonds to O.", "In our tests on a few gas molecules, the frozen core of this PAW file for Al put two Al 2p shifts a mean 0.15 eV (12%) off all-electron ΔSCF's in PySCF."], "lines": [{"line": "C 1s", "atom": "C1", "which": "the defect's own C", "neighbours_in_r²SCAN": "3 O at 1.50 Å and 1 Al at 2.10 Å", "Bader_charge_in_r²SCAN_e": 0.83, "against": "the line of C_Al(+1) in the same crystal", "note": "With the hole in the reference the lowest empty level lies only 0.16 eV in r²SCAN and 0.14 eV in PBEsol above the highest filled one, at this k-point. So some charge may have fallen towards that hole, or another final state may lie close by, and this shift is less sure.", "shift_eV": {"r²SCAN": -4.35, "HSE06": -4.57, "PBEsol": -3.88}, "agreement_between_methods": "The three methods agree on the sign. They span 0.69 eV, or 16% of their mean size.", "parts_in_r²SCAN_eV": {"initial_state": -4.32, "screening": -0.03}, "alignment_and_images_included_in_r²SCAN_eV": -0.33, "reference_sites_in_r²SCAN": [{"neighbours": "3 O at 1.30 Å", "Bader_charge_e": 2.31}]}, {"line": "Si 2p", "atom": "Si2", "which": "the defect's own Si", "neighbours_in_r²SCAN": "6 O at 1.76 to 1.87 Å", "Bader_charge_in_r²SCAN_e": 3.22, "against": "the line of Si_Al(+1) in the same crystal", "shift_eV": {"r²SCAN": -0.94, "HSE06": -0.94, "PBEsol": -0.91}, "agreement_between_methods": "The three methods agree on the sign. They span 0.03 eV, or 3% of their mean size.", "parts_in_r²SCAN_eV": {"initial_state": -0.98, "screening": 0.04}, "alignment_and_images_included_in_r²SCAN_eV": -0.38, "reference_sites_in_r²SCAN": [{"neighbours": "6 O at 1.76 to 1.87 Å", "Bader_charge_e": 3.21}]}, {"line": "Al 2p", "atom": "Al12", "which": "the Al whose bonds the defect changes most, or one of several such, which is on or near a site of its own, 2.1 Å from the nearest part of the defect", "neighbours_in_r²SCAN": "6 O at 1.86 to 2.19 Å and 1 C at 2.10 Å", "Bader_charge_in_r²SCAN_e": 2.5, "against": "the line of Al in the perfect crystal", "shift_eV": {"r²SCAN": -0.15, "HSE06": -0.12, "PBEsol": -0.19}, "agreement_between_methods": "The three methods agree on the sign. They span 0.07 eV, or 46% of their mean size.", "parts_in_r²SCAN_eV": {"initial_state": 0.01, "screening": -0.16}, "alignment_and_images_included_in_r²SCAN_eV": -0.03, "reference_sites_in_r²SCAN": [{"neighbours": "6 O at 1.86 to 1.97 Å", "Bader_charge_e": 2.51}]}], "structure_in_r²SCAN": {"shape": "One C lies between the sites, with 3 O at 1.50 Å and 1 Al at 2.10 Å. One Si lies on a 6-fold site of Al, with 6 O at 1.76 to 1.87 Å. A 6-fold site of Al is empty, 1.43 Å from the C and 2.47 Å from the Si. Those two atoms are 3.90 Å apart.", "largest_force_eV_per_Å": 0.03, "triplet_above_the_closed_shell_at_this_structure_and_k_point_eV": 5.34, "nearest_and_most_shifted_atoms": {"columns": "atom, x, y and z (Å from the defect's middle), Bader charge (e), and initial-state shift (eV; Al 2p, C 1s, O 1s and Si 2p) from its own site in the perfect crystal, or for one of the defect's own atoms from its reference", "rows": ["C1 0.001 0.000 1.776 +0.83 -4.32", "Si2 0.000 0.000 -2.123 +3.22 -0.98", "O3 0.773 -1.194 1.286 -1.40 +1.24", "O4 0.649 1.265 1.286 -1.40 +1.24", "O5 -1.419 -0.072 1.286 -1.40 +1.24", "O6 -0.733 -1.273 -1.150 -1.64 -0.45", "O7 -0.735 1.272 -1.150 -1.64 -0.46", "O8 1.470 0.001 -1.150 -1.64 -0.45", "O9 -1.571 0.096 -3.136 -1.66 +0.11", "O10 0.704 -1.409 -3.137 -1.66 +0.11", "O11 0.869 1.314 -3.136 -1.66 +0.11", "Al12 0.001 0.000 3.881 +2.50 +0.01", "O13 1.808 0.097 3.438 -1.67 -0.09", "O14 -0.819 -1.613 3.437 -1.67 -0.09", "O15 -0.987 1.517 3.438 -1.67 -0.09", "Al16 -2.236 -1.343 -0.168 +2.51 +0.19", "O17 0.732 1.282 5.505 -1.67 -0.33", "O18 -1.475 -0.007 5.505 -1.67 -0.33"]}, "references": {"C_Al(+1)": "One C lies 0.86 Å from a 6-fold site of Al, with 3 O at 1.30 Å.", "Si_Al(+1)": "One Si lies on a 6-fold site of Al, with 6 O at 1.76 to 1.87 Å."}, "primitive_cell_Å": ["-4.7596 0.0000 0.0000", "2.3798 -4.1219 0.0000", "-2.3798 1.3740 4.3321"], "supercell_matrix": [[-2, -3, -1], [0, 2, -1], [3, 0, -1]], "nearest_image_Å": 12.7}, "run_times": ["r²SCAN relaxation in VASP, with core levels and a triplet's single point, 3 runs (190 atoms): 410 to 694 s each on 16 vCPUs (AMD EPYC, Intel Xeon).", "r²SCAN relaxation of the perfect cell in VASP, with core levels and Bader charges (190 atoms): 284 s on 16 vCPUs (AMD EPYC).", "r²SCAN single point in VASP, and its Bader charges in critic2, 4 runs (190 atoms): 224 to 268 s each on 16 vCPUs (AMD EPYC, Intel Xeon).", "r²SCAN single points without a core hole and with each, in VASP, from a semilocal warm-up, 5 runs (190 atoms): 301 to 696 s each on 16 vCPUs (AMD EPYC).", "HSE06 single point without a core hole, in VASP, from a semilocal warm-up, 4 runs (190 atoms): 970 to 1,161 s each on 16 vCPUs (AMD EPYC).", "HSE06 single point with a core hole, in VASP, from a semilocal warm-up, 7 runs (190 atoms): 821 to 1,529 s each on 16 vCPUs (AMD EPYC, Intel Xeon).", "PBEsol single points without a core hole and with each, in VASP, from a semilocal warm-up, 5 runs (190 atoms): 150 to 491 s each on 16 vCPUs (AMD EPYC).", "PBEsol single point without a core hole, in VASP, from a semilocal warm-up (190 atoms): 63 s on 16 vCPUs (Intel Xeon)."]}